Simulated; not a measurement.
{"formula": "UO2(SO4)", "space_group": "P2_1/c", "property": "relaxed structure and formation energy", "method": {"name": "r²SCAN", "program": "dft", "known_error": "On compounds of Pa to Cm in our tests, with or without rVV10, it missed over 50 measured formation enthalpies by 0.07 to 0.08 eV per atom and 147 volumes by 2.2% on average."}, "notes": ["The values with spin–orbit coupling rest on a further run, with no atom moved. All the others leave it out. With Pa to Cm we haven't tested the coupling's effect on the formation energy against measurement, and it can differ much between functionals and between programs.", "The hull is built from a list of measured and predicted phases of these elements, in the same method. Most of those were relaxed by a learned potential and then loosely by DFT, which in a few left the potential's cell as it was.", "In our tests the cohesive energies of Th to Cm missed by up to 1 eV per atom.", "A label such as O1 counts that element's sites, in the structure's order.", "Uranium has no stable isotope, so this crystal is radioactive.", "Where empty 5f levels set the gap, that in r²SCAN can be far narrower than a hybrid functional's, and we haven't tested it against measurement.", "With spin–orbit coupling a gap in r²SCAN is usually too narrow, so it needn't be nearer the real one than the gap without."], "values": {"formation_energy_eV_per_atom": -2.368, "energy_above_hull_meV_per_atom": 0, "cohesive_energy_eV_per_atom": 5.55, "band_gap_eV": 2.42, "gap_is_direct": true, "least_direct_gap_eV": 2.42, "density_g_per_cm3": 4.89, "volume_Å3_per_atom": 15.53, "magnetic_order": "none", "formation_energy_with_spin_orbit_eV_per_atom": -2.379, "band_gap_with_spin_orbit_eV": 2.04, "least_direct_gap_with_spin_orbit_eV": 2.05, "dimensions_of_bonding": 3, "is_polar": false, "nearest_neighbours_Å": {"S–O": 1.47, "U–O": 1.75}, "neighbours": {"U": "7 O (2 at 1.75 to 1.81 and 5 at 2.33 to 2.49 Å, the nearest two 177° apart) [distorted UO₇ pentagonal bipyramid]", "S": "4 O (2 at 1.47 and 2 at 1.48 Å)", "O1": "2 U at 1.81 and 2.49 Å (148° apart)", "O2, O4, O5 and O6": "1 S at 1.47 to 1.48 Å and 1 U at 2.33 to 2.36 Å", "O3": "1 U at 1.75 Å"}, "lowest_mixture_of_other_formulas": [{"formula": "US2O9", "space_group": "P-1", "share_of_atoms": 0.75, "formation_energy_eV_per_atom": -1.97, "structure_is_from": "the Materials Project"}, {"formula": "UO3", "space_group": "I4/mmm", "share_of_atoms": 0.25, "formation_energy_eV_per_atom": -3.24, "structure_is_from": "our own calculations"}], "energy_above_that_mixture_meV_per_atom": -80}, "measured": ["Measured on (UO2)SO4 (phase not stated): density 5.24 g/cm³.", "Measured: formation enthalpy -1845.1 kJ/mol, or -2.3904 eV/atom (β, 298.15 K, solution calorimetry).", "Measured: formation enthalpy -1845.1 kJ/mol (β, 298.15 K, solution calorimetry).", "Measured: formation enthalpy -1845.6 kJ/mol (β, 298.15 K, solution calorimetry).", "Measured: volume 15.08 Å³/atom (diffraction)."], "structure": {"cell": {"a": 6.776, "b": 5.829, "c": 12.9, "beta": 102.8}, "sites": [["U", "4e", 0.1818, 0.2562, 0.3377], ["S", "4e", 0.2823, 0.5423, 0.6038], ["O", "4e", 0.0981, 0.5252, 0.2719], ["O", "4e", 0.1116, 0.705, 0.5938], ["O", "4e", 0.2522, 0.509, 0.8993], ["O", "4e", 0.257, 0.1488, 0.1748], ["O", "4e", 0.2872, 0.0505, 0.9985], ["O", "4e", 0.4724, 0.6637, 0.6475]], "relaxed_in": "r²SCAN", "before_relaxation": {"source": "a calculated one from the Materials Project", "space_group": "P2_1/c", "cell": {"a": 6.75, "b": 5.752, "c": 12.852, "beta": 103.13}, "sites": [["U", "4e", 0.1814, 0.2467, 0.3391], ["S", "4e", 0.283, 0.5467, 0.6034], ["O", "4e", 0.0952, 0.5208, 0.2712], ["O", "4e", 0.1119, 0.7108, 0.5926], ["O", "4e", 0.2552, 0.5239, 0.9025], ["O", "4e", 0.2608, 0.1416, 0.1773], ["O", "4e", 0.285, 0.0537, 0.999], ["O", "4e", 0.4737, 0.6707, 0.6447]]}}, "notes_on_the_results": {"notes": ["DFT reaches this structure both by itself and after a learned potential has taken the relaxation's first steps. No distortion of lower symmetry was looked for, except any that an order of spins or orbitals brings, so the crystal may be unstable against one.", "Through its 7 O, U shares corners with 2 U and 4 S. Through its 4 O, S shares corners with 4 U.", "The formation energy is relative to α-U, orthorhombic S₈ and O₂ molecules.", "Learned potentials relaxed some other structures of this formula and put them higher, and DFT didn't calculate them. The nearest is in space group Pnma, and is estimated to lie about 120 meV per atom higher.", "The relaxed crystal is itself among the listed phases, one from the Materials Project, and the Materials Project or the COD lists a sample in its space group.", "No moments survive from a start with parallel spins.", "The band gap is direct, at the zone-boundary point k = (0.5, 0, 0). The valence bands are as high at a point near k = (0.4, 0, 0.22), to within 0.01 eV. The conduction bands are as low at Γ, to within 0.01 eV. Here k is in the reciprocal axes of the conventional cell."]}, "run_times": {"relaxation_and_ground_state": ["The learned potential PET-OMat, first guess at the structure, which DFT may not use (32 atoms): 9 s on 4 vCPUs (Intel Xeon).", "r²SCAN single point, 3 runs (32 atoms): from 23 s (24 k-points, spin-polarised) to 42 s (105 k-points) on 16 vCPUs (AMD EPYC), summing to 98 s.", "r²SCAN single point (32 atoms, 12 k-points): 33 s on 4 vCPUs (AMD EPYC).", "r²SCAN relaxation, 2 runs (32 atoms): 38 s (12 k-points, 6 steps) and 1.8 min (24 k-points, 10 steps) on 16 vCPUs (AMD EPYC).", "r²SCAN single point with band energies, 2 runs (32 atoms, 24 k-points): 21 s (bands at 23 k-points) and 37 s (bands at 76 k-points) on 16 vCPUs (AMD EPYC).", "r²SCAN+SOC single point with band energies, 2 runs (32 atoms, 12 k-points): 3.3 min (bands at 13 k-points) and 30 min (with a search for the band edges over many further k-points) on 16 vCPUs (AMD EPYC).", "Together these used 10 vCPU-hours."]}}